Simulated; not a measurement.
{"formula": "AcBiCd2O6", "space_group": "R3", "property": "spin–orbit splittings at the band edges", "method": {"name": "r²SCAN with spin–orbit coupling", "program": "dft", "known_error": "In our tests on 11 semiconductors with no atom heavier than tellurium, r²SCAN's split-off energies were typically 5% under the measured ones (in Carrier and Wei, arXiv:cond-mat/0403409), while its gaps are usually too narrow, and its spin splittings have had only one test against measurement (Sakano et al., arXiv:1205.3005)."}, "notes": ["The bands, and so the gap, were made self-consistent with spin–orbit coupling, with no atom moved.", "Coordinates of k are in the reciprocal axes of the conventional cell.", "The remaining notes are on the crystal's structure and ground state.", "The gap of an oxide of Zn, Cd, In or tetravalent Sn in r²SCAN is often half the real one."], "caution": "Some of these results are doubtful; see the notes after them.", "values": {"r²SCAN_gap_without_the_coupling_eV": 1.26, "r²SCAN_gap_with_the_coupling_eV": 1.23, "valence_top_at": "near k = (0.46, 0.07, 0.17)", "conduction_bottom_at": "Γ", "valence_spin_splitting_meV": 50, "conduction_spin_splitting_meV": 0, "conduction_spin_splitting_coefficient_α_eV_Å": 0.09}, "structure": {"cell": {"a": 5.847, "c": 15.443}, "sites": [["Bi", "3a", 0, 0, 0], ["Cd", "3a", 0, 0, 0.213], ["Cd", "3a", 0, 0, 0.7042], ["Ac", "3a", 0, 0, 0.4843], ["O", "9b", 0.0286, 0.3368, 0.6008], ["O", "9b", 0.0717, 0.6905, 0.7577]], "relaxed_in": "r²SCAN", "starting_structure": "a calculated one from the Alexandria database"}, "ground_state": {"method": "r²SCAN", "program": "dft", "energy_above_hull_meV_per_atom": 38, "magnetic_order": "none"}, "notes_on_the_results": {"notes": ["r²SCAN's gap with the coupling, 1.23 eV, is well under HSE06's with spin–orbit coupling, 2.14, which can make the spin splittings many times too large.", "Without the coupling, neither edge is a threefold level that lies clear of the other bands, so no split-off energy is given.", "Spins at the valence edge: the band's two branches lie 50 meV apart. The edge lies 0.157 Å⁻¹ from the zone-boundary point k = (0.5, 0, 0.5), where time reversal makes them meet, and 27 meV higher than the band there. The mean of the two branches is higher at the edge too, and without the coupling the edge already lies 0.15 Å⁻¹ from that point. So it has been moved by something besides the splitting, and no linear coefficient describes it. Close to that point the band's branches part by 2αk, with α of 0.31 eV Å roughly along [3 −3 1], 0.08 roughly along [2 3 1], and next to nothing at right angles to both, which doesn't count as the edge's.", "Spins at the conduction edge: the band's two branches lie within 1 meV of each other. Near Γ they part by 2αk, with a linear coefficient α of 0.09 eV Å across [0 0 1] and next to nothing along it. The spins circle round the point at right angles to k, in Rashba's pattern. Their component along any one axis makes up at most 49% of their squared length, with each direction of k weighted by its splitting squared. Rashba's pattern makes up 89% of the spins' squared length, with the same weights."]}, "run_times": {"this_property": ["r²SCAN+SOC single point with band energies (10 atoms, 4×4×4 k-mesh, with a search for the band edges over many further k-points): 89 s on 16 vCPUs (AMD EPYC)."]}}